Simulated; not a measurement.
{"formula": "Mg2ZnRuO6", "space_group": "R3", "property": "orbital make-up of the electronic states", "method": {"name": "r²SCAN, with Löwdin's projections of the states", "program": "our DFT code", "known_error": "In our tests on 61 crystals, our DFT code and VASP agreed within 0.05 eV on a centre and 1 point on a share nine times in ten, but another choice of orbitals often changes a share by 10 to 60% of itself, and typically moves a centre by 0.1 eV, or by 0.3 for an early metal's d and 0.7 for a metal's p."}, "notes": ["Our DFT code projects the states on free atoms' orbitals, made orthogonal by Löwdin's method, and our own script averages over energy, so counts and shares are approximate.", "A shell's centre is the mean energy of the middle 80% of its filled states, over all its element's atoms, and its marks are the means around their 10% and 90% points. Its count includes its share of the bonds, so a formally empty shell has one too.", "What a shell has below the lowest energy that is counted, as in the 2s bands of N, O and F, is left out, so its count can be short.", "In our tests against measurement (in arXiv:1505.05245 and arXiv:2007.11150), r²SCAN put the d states of Zn and Cd 1.6 to 3.2 eV too high.", "Energies are from the Fermi level, and states are counted down to −12 eV, or −17 for Zn 3d. A shell may have gaps between its marks, so its centre is a mean and needn't be a level. Weight in a distant band can pull a mark far out, and the centre too.", "Densities of states are of both spins, and are converged to about 5%, except beside narrow peaks and in dips. Those at the Fermi level are averaged over about 0.1 eV, so beside a steep edge they take in its tail.", "The rest of the states lies in shells that aren't named, such as most elements' outer s, or in no orbital, as between the atoms. Most metals' empty p shells aren't projected on, so their neighbours' counts and shares take in part of that weight.", "The remaining notes are on the crystal's structure and ground state.", "Without a U, r²SCAN can turn an insulating oxide or halide with moments into a metal.", "r²SCAN can give a metal moments that are too large, or that the real one lacks, and can choose the wrong order."], "caution": "The crystal's structure or ground state is in some doubt; see the notes after the results.", "structure": {"cell": {"a": 5.114, "c": 13.729}, "sites": [["Mg", "3a", 0, 0, 0], ["Mg", "3a", 0, 0, 0.4965], ["Zn", "3a", 0, 0, 0.2171], ["Ru", "3a", 0, 0, 0.6994], ["O", "9b", 0.0004, 0.3633, 0.4333], ["O", "9b", -0.002, 0.7052, 0.6058]], "relaxed_in": "r²SCAN", "starting_structure": "a calculated one from the Alexandria database"}, "values": {"filled_shells": {"Zn 3d": {"electrons_per_atom": 9.9, "centre_eV": -5.08, "lower_mark_eV": -6.2, "upper_mark_eV": -3.0}, "Ru 4d": {"electrons_per_atom": 5.4, "centre_eV": -4.79, "lower_mark_eV": -6.6, "upper_mark_eV": -0.6}, "O 2p": {"electrons_per_atom": 5.1, "centre_eV": -3.05, "lower_mark_eV": -6.1, "upper_mark_eV": -1.0}}, "states_at_the_fermi_level_per_eV_per_atom": 0.3, "mean_states_per_eV_per_atom_in_ranges_from_the_fermi_level": {"−1.5 to 0 eV": 0.49, "−0.3 to 0 eV": 0.36, "0 to 0.3 eV": 0.33, "0 to 1.5 eV": 0.26}, "shares_at_the_fermi_level_percent": {"O 2p": 60, "Ru 4d": 34, "Zn 3d": 2, "the rest": 3}, "states_at_the_fermi_level_per_eV_per_atom_of_its_element": {"Zn 3d": 0.072, "Ru 4d": 1.02, "O 2p": 0.3}}, "ground_state": {"method": "r²SCAN", "program": "our DFT code", "energy_above_hull_meV_per_atom": 55, "magnetic_order": "ferromagnetic"}, "notes_on_the_results": {"notes": ["Within 1.5 eV of the Fermi level the density of states, per eV and atom and averaged over about 0.1 eV, is highest (0.98) at the lower end of that range. Unaveraged, it is under 0.002, as in a gap or a very light band, from about +0.33 to +0.73 eV.", "The remaining notes are on the crystal's structure and ground state.", "The Ru ions lie on a symmetry axis and, by a rough count from the net moment, may have their d level partly filled. Uniform strains that split it led to no clearly lower state, but no run started from a Jahn–Teller distortion that alternates from ion to ion. So r²SCAN could have missed a gap that needs such a distortion, or an order of the orbitals or charges.", "The ground state leaves out spin–orbit coupling, which is strong on Ru, and can change or remove the moments, and with them the order and any gap."]}, "run_times": {"this_property": ["Our DFT code, r²SCAN single point with density of states (10 atoms, 9×9×9 k-mesh, 16×16×16 k-mesh for the density of states, spin-polarised): 82 s on 16 vCPUs (AMD EPYC)."]}}